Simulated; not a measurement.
{"material": "amorphous SiO₂/largely crystalline HfO₂ with an oxide layer of 50% Hg and 50% Lu", "family": "dipole layers between amorphous silica and largely crystalline hafnia", "design": {"dopant": "Lu", "codopant": "Hg", "share": 50}, "added_cations_1e14_per_cm2": {"Hg": 3.63, "Lu": 3.63}, "method": "Learned potentials made this structure. NEP89 quenched the two films, and PET-MAD relaxed them, and then, with every mass set to 25 u, melted the middle of the stack at 5000 K, held it at 3200 K for 4.5 ps, cooled it to 1400 K in 9 ps and then to 100 K, and relaxed it. r²SCAN at 500 eV (PAW, Γ point, dipole correction) then relaxed it for up to 12 steps, towards 0.12 eV/Å. Atoms tagged 0 stayed where the potentials put them, and those tagged 2 moved as one body. The undoped stacks' and crystalline oxides' values were calculated beforehand in the DFT code, with the same PAW files. A threshold shift is the vacuum step of a blank, which is the same stack with a layer of HfO₂, less this stack's.", "check_against_measurements": "This method missed its check: for six elements, differences between mean shifts were 0.32 V off, where 0.25 was allowed and predicting no change gives 0.44. That supports a large change's direction, and not its size. The other quantities are unchecked. No measured shift was compared for Hg. No measured shift was compared for Lu.", "limits": "There is no silicon channel, gate metal or fixed charge, and the layer was put at the interface by hand. The potentials have no explicit long-range electrostatics. PET-MAD's energies favour large dipoles more than r²SCAN's do, so it probably exaggerates differences between layers. The slab's free faces can set its gap. The melt's height is fixed by an assumed volume for each oxide, which the added thickness mostly repeats.", "note": "This is one small glass. Its step scatters from glass to glass by 0.6 to 1.2 V, depending on the layer, so only the mean of many is a prediction. A state's shares are as the DFT code divides it among the atoms, and another division would give other shares.", "zero_of_the_shifts": "The blank only adds HfO₂ to HfO₂, which should shift nothing, yet its vacuum step lies 0.26 ± 0.05 V from that of the stack with no layer, for an unknown cause. So the zero of these shifts is unsure by about that much, and those from the blank were mostly more negative than the measured ones.", "left_out_of_the_mean_because": "the gap was under 0.2 eV", "r2SCAN": {"vacuum_step_hafnia_less_silica_eV": -1.193, "slab_gap_eV": 0.012, "highest_filled_state_shares": {"O": 0.86, "Si": 0.02, "Hf": 0.01, "Lu": 0.07, "Hg": 0.04}, "lowest_empty_state_shares": {"O": 0.94, "Si": 0.0, "Hf": 0.03, "Lu": 0.02, "Hg": 0.01}, "threshold_shift_V": 0.186, "largest_force_left_eV_per_angstrom": 0.053, "dopants": {"Hg": {"effective_coordination_number": 1.85, "oxygen_bond_angstrom": 2.089, "share_of_its_oxygens_on_Si": 0.5, "share_of_its_oxygens_on_Hf": 0.62}, "Lu": {"effective_coordination_number": 5.29, "oxygen_bond_angstrom": 2.208, "share_of_its_oxygens_on_Si": 0.37, "share_of_its_oxygens_on_Hf": 0.63}}, "Si_O_Si_bridges": 43, "oxygens_on_one_Si": 10, "O_O_bonds": 0}, "structure_from_the_learned_potentials": {"cell_angstrom": [10.5, 10.5, 29.0], "elements": "O Si O Si O O O O O O Si O Si O O O O Si O Si O O O Si O O Si O O O O Si Si Si O O Si O Si O O O O O O O Si Si Si O Si O Si Si O Si O O O O Si O Si Si O O O O O O Si O O Hf O O Hf Hf Hf Hf O Hf O O Hf O Hf Hf Hf Hf O Hf O O O Hf O O Hf Hf O O O O O O O O O O O Hf Hf O O O O O Hf O Hf Hf O Hf Hf O O O Hf O O O O O O O Hf O O O O O O O Lu O O Lu O O Hg O O O Lu O Hg Hg O Lu Hg O", "tags": "011100111010010010100100011001100000111000110001110100000111101111111011211212222112122221111221122112222122121211212221211211122221121111121211111111111111111111", "positions_angstrom": [[3.092, 1.121, 7.558], [0.425, 8.712, 11.344], [5.254, 6.061, 9.792], [5.933, 8.958, 10.906], [2.183, 6.984, 5.766], [3.866, 6.94, 7.807], [1.911, 2.214, 9.561], [10.326, 7.67, 10.262], [4.285, 2.943, 10.968], [9.058, 6.115, 8.476], [2.939, 9.846, 10.672], [5.565, 9.463, 7.399], [1.804, 0.98, 8.523], [0.424, 5.115, 9.988], [3.583, 2.873, 5.744], [0.832, 9.074, 6.405], [8.59, 4.221, 10.409], [8.568, 6.41, 6.965], [2.119, 10.087, 9.29], [7.041, 9.083, 7.961], [3.903, 4.361, 8.041], [0.796, 6.647, 14.848], [1.005, 6.893, 8.078], [4.42, 4.039, 6.526], [9.868, 6.897, 6.076], [6.182, 9.875, 12.161], [5.866, 3.146, 11.276], [9.535, 0.22, 5.397], [8.294, 2.97, 8.026], [2.958, 0.798, 11.444], [4.386, 9.164, 10.417], [8.001, 0.454, 5.93], [0.483, 0.132, 6.132], [3.167, 1.306, 5.952], [6.786, 10.088, 5.192], [8.024, 4.979, 6.343], [1.637, 5.074, 11.048], [6.36, 7.47, 11.594], [9.443, 0.778, 11.741], [7.524, 7.674, 7.207], [7.779, 2.079, 5.751], [0.487, 0.898, 7.578], [6.91, 9.033, 9.578], [9.036, 6.288, 13.319], [7.997, 10.326, 7.459], [5.934, 3.531, 6.733], [3.774, 6.914, 6.163], [8.131, 2.881, 9.673], [2.789, 2.353, 10.943], [2.04, 8.755, 11.456], [7.532, 3.424, 6.675], [4.15, 6.34, 12.385], [3.947, 5.738, 8.914], [5.308, 9.598, 5.802], [4.627, 8.132, 5.451], [0.841, 7.464, 6.554], [4.285, 0.281, 5.385], [8.513, 0.038, 12.818], [10.403, 8.265, 12.822], [10.358, 10.165, 10.987], [10.27, 2.032, 14.287], [4.343, 5.45, 5.698], [10.44, 6.437, 9.222], [5.426, 6.123, 11.418], [8.841, 1.613, 10.467], [1.152, 5.94, 12.342], [1.972, 3.593, 11.656], [2.823, 5.648, 10.088], [1.047, 2.866, 14.864], [1.712, 0.873, 5.32], [0.114, 6.693, 13.409], [6.511, 2.756, 9.841], [3.705, 3.079, 21.802], [6.106, 1.434, 18.061], [9.788, 10.006, 17.653], [8.905, 8.326, 23.756], [3.278, 2.151, 15.52], [10.202, 3.075, 23.384], [2.291, 8.327, 22.284], [4.954, 3.075, 23.386], [6.426, 10.075, 21.994], [3.259, 10.076, 19.683], [4.596, 5.713, 18.318], [8.954, 6.574, 21.798], [8.746, 10.208, 19.509], [8.905, 1.328, 23.756], [10.202, 6.574, 23.384], [10.203, 10.074, 23.385], [7.539, 1.325, 22.281], [0.634, 0.978, 17.428], [6.838, 9.603, 14.851], [3.274, 3.131, 19.437], [6.628, 2.388, 12.436], [8.954, 10.074, 21.799], [3.656, 8.328, 23.76], [6.366, 4.868, 18.284], [10.113, 2.86, 17.381], [3.656, 4.832, 23.76], [2.29, 4.828, 22.285], [1.033, 4.249, 16.516], [10.113, 4.882, 19.622], [0.846, 4.825, 23.806], [3.656, 1.328, 23.759], [8.906, 4.827, 23.757], [1.177, 6.577, 21.995], [1.444, 5.968, 17.4], [8.956, 3.075, 21.798], [6.099, 8.324, 23.804], [7.374, 10.284, 17.966], [6.427, 3.075, 21.996], [7.266, 1.56, 15.995], [4.953, 10.074, 23.385], [8.291, 10.211, 16.135], [4.262, 1.615, 13.995], [6.098, 1.325, 23.807], [2.01, 0.608, 15.802], [1.177, 3.075, 21.997], [1.177, 10.077, 21.996], [7.54, 4.825, 22.281], [5.203, 3.135, 18.997], [2.289, 1.326, 22.285], [9.186, 3.075, 19.599], [4.988, 0.104, 19.047], [7.539, 8.326, 22.281], [8.73, 6.534, 19.661], [10.206, 1.306, 19.438], [1.99, 10.247, 18.216], [3.705, 10.076, 21.801], [4.953, 6.574, 23.384], [6.426, 6.575, 21.994], [3.706, 6.578, 21.8], [7.69, 1.323, 20.131], [8.998, 8.437, 15.387], [0.848, 8.326, 23.808], [3.047, 4.257, 15.594], [10.223, 7.492, 18.779], [8.256, 3.418, 16.213], [7.524, 4.82, 20.136], [2.416, 4.715, 20.172], [0.848, 1.324, 23.808], [6.613, 4.451, 16.339], [6.098, 4.824, 23.806], [7.951, 8.401, 20.168], [2.166, 2.863, 17.705], [9.942, 6.996, 16.624], [7.692, 3.054, 18.204], [4.64, 1.578, 16.783], [1.479, 6.475, 19.44], [7.779, 6.34, 17.946], [9.909, 0.891, 15.423], [4.001, 7.151, 17.026], [6.112, 4.713, 11.782], [9.632, 4.963, 16.159], [2.468, 8.262, 20.16], [8.022, 8.533, 13.429], [8.949, 3.018, 14.293], [3.568, 5.277, 13.968], [8.663, 4.223, 12.465], [10.463, 1.662, 12.706], [6.183, 0.842, 13.745], [3.027, 9.311, 16.134], [2.577, 1.415, 20.202]]}, "structure_after_r2SCAN": {"cell_angstrom": [10.5, 10.5, 29.0], "elements": "O Si O Si O O O O O O Si O Si O O O O Si O Si O O O Si O O Si O O O O Si Si Si O O Si O Si O O O O O O O Si Si Si O Si O Si Si O Si O O O O Si O Si Si O O O O O O Si O O Hf O O Hf Hf Hf Hf O Hf O O Hf O Hf Hf Hf Hf O Hf O O O Hf O O Hf Hf O O O O O O O O O O O Hf Hf O O O O O Hf O Hf Hf O Hf Hf O O O Hf O O O O O O O Hf O O O O O O O Lu O O Lu O O Hg O O O Lu O Hg Hg O Lu Hg O", "tags": "011100111010010010100100011001100000111000110001110100000111101111111011211212222112122221111221122112222122121211212221211211122221121111121211111111111111111111", "positions_angstrom": [[3.092, 1.121, 7.558], [0.419, 8.661, 11.267], [5.264, 6.07, 9.781], [5.916, 8.942, 10.854], [2.183, 6.984, 5.766], [3.866, 6.94, 7.807], [1.911, 2.196, 9.576], [10.337, 7.545, 10.275], [4.287, 2.908, 10.979], [9.058, 6.115, 8.476], [2.935, 9.808, 10.633], [5.565, 9.463, 7.399], [1.804, 0.98, 8.523], [0.455, 5.001, 9.898], [3.583, 2.873, 5.744], [0.832, 9.074, 6.405], [8.558, 4.254, 10.366], [8.568, 6.41, 6.965], [2.117, 10.068, 9.261], [7.041, 9.083, 7.961], [3.903, 4.361, 8.041], [0.756, 6.667, 14.739], [1.005, 6.893, 8.078], [4.42, 4.039, 6.526], [9.868, 6.897, 6.076], [6.154, 9.883, 12.092], [5.855, 3.136, 11.283], [9.535, 0.22, 5.397], [8.294, 2.97, 8.026], [2.964, 0.747, 11.423], [4.371, 9.097, 10.376], [8.001, 0.454, 5.93], [0.483, 0.132, 6.132], [3.167, 1.306, 5.952], [6.786, 10.088, 5.192], [8.024, 4.979, 6.343], [1.632, 5.005, 11.002], [6.4, 7.468, 11.564], [9.462, 0.704, 11.638], [7.524, 7.674, 7.207], [7.779, 2.079, 5.751], [0.487, 0.898, 7.578], [6.927, 9.033, 9.573], [9.01, 6.247, 13.192], [7.997, 10.326, 7.459], [5.934, 3.531, 6.733], [3.774, 6.914, 6.163], [8.13, 2.879, 9.651], [2.793, 2.308, 10.953], [2.024, 8.731, 11.424], [7.532, 3.424, 6.675], [4.204, 6.412, 12.388], [3.947, 5.738, 8.914], [5.308, 9.598, 5.802], [4.627, 8.132, 5.451], [0.841, 7.464, 6.554], [4.285, 0.281, 5.385], [8.509, 0.008, 12.734], [10.371, 8.25, 12.747], [10.282, 10.062, 10.83], [10.366, 1.883, 14.132], [4.343, 5.45, 5.698], [10.458, 6.362, 9.191], [5.443, 6.125, 11.399], [8.876, 1.636, 10.436], [1.115, 5.892, 12.268], [1.979, 3.552, 11.665], [2.84, 5.622, 10.106], [1.13, 2.716, 14.724], [1.712, 0.873, 5.32], [0.08, 6.672, 13.298], [6.52, 2.73, 9.864], [3.637, 2.926, 21.557], [6.163, 1.279, 17.87], [9.797, 9.861, 17.463], [8.838, 8.173, 23.512], [3.276, 2.069, 15.362], [10.135, 2.922, 23.14], [2.223, 8.174, 22.039], [4.887, 2.922, 23.141], [6.358, 9.922, 21.749], [3.242, 9.924, 19.461], [4.559, 5.49, 18.102], [8.887, 6.421, 21.554], [8.721, 10.032, 19.304], [8.838, 1.175, 23.511], [10.134, 6.421, 23.139], [10.136, 9.921, 23.14], [7.472, 1.172, 22.036], [0.629, 0.857, 17.28], [6.831, 9.449, 14.712], [3.289, 2.991, 19.264], [6.627, 2.392, 12.463], [8.887, 9.921, 21.554], [3.589, 8.175, 23.515], [6.33, 4.685, 18.03], [10.134, 2.746, 17.225], [3.588, 4.679, 23.516], [2.222, 4.675, 22.04], [1.06, 4.119, 16.371], [10.056, 4.761, 19.401], [0.779, 4.672, 23.562], [3.588, 1.175, 23.514], [8.838, 4.674, 23.512], [1.11, 6.424, 21.751], [1.394, 5.846, 17.226], [8.888, 2.922, 21.553], [6.031, 8.171, 23.56], [7.378, 10.116, 17.737], [6.36, 2.922, 21.751], [7.334, 1.418, 15.745], [4.886, 9.921, 23.141], [8.339, 10.09, 15.947], [4.238, 1.571, 13.807], [6.03, 1.172, 23.562], [2.08, 0.466, 15.685], [1.109, 2.922, 21.752], [1.109, 9.924, 21.752], [7.473, 4.672, 22.036], [5.207, 2.945, 18.766], [2.222, 1.173, 22.04], [9.16, 2.95, 19.387], [4.933, -0.036, 18.738], [7.472, 8.173, 22.036], [8.63, 6.402, 19.436], [10.169, 1.158, 19.246], [1.97, 10.034, 17.985], [3.637, 9.923, 21.556], [4.886, 6.421, 23.14], [6.358, 6.422, 21.749], [3.638, 6.425, 21.556], [7.618, 1.147, 19.869], [8.964, 8.314, 15.197], [0.78, 8.172, 23.564], [3.053, 4.176, 15.464], [10.135, 7.394, 18.616], [8.292, 3.304, 16.009], [7.463, 4.66, 19.888], [2.359, 4.554, 19.939], [0.78, 1.171, 23.564], [6.609, 4.265, 16.085], [6.03, 4.671, 23.562], [7.839, 8.251, 19.928], [2.216, 2.675, 17.5], [9.878, 6.858, 16.463], [7.692, 2.9, 17.964], [4.77, 1.418, 16.469], [1.377, 6.314, 19.259], [7.758, 6.165, 17.682], [10.001, 0.757, 15.278], [3.954, 6.921, 16.79], [6.095, 4.702, 11.773], [9.674, 4.816, 15.926], [2.428, 8.109, 19.919], [7.984, 8.435, 13.215], [9.048, 2.868, 14.121], [3.596, 5.28, 13.899], [8.694, 4.121, 12.408], [10.587, 1.484, 12.575], [6.203, 0.793, 13.706], [3.038, 9.085, 15.836], [2.552, 1.253, 19.95]]}, "run_times": ["melt and quench of 2 cells with the learned potential PET-MAD, 64 runs (162 atoms): 2,402 to 5,779 s each on 4 vCPUs (AMD EPYC, Intel Xeon).", "r²SCAN relaxation, 122 runs (162 atoms): 155 to 1,559 s each on 16 vCPUs (AMD EPYC, Intel Xeon).", "HSE06 single point, 3 runs (162 atoms): 502 to 911 s each on 16 vCPUs (AMD EPYC, Intel Xeon)."]}